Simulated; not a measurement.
{"guest": "Ga", "face": "NiSi(111)", "about": "Ga in place of Si, from the face inwards. That bears on whether it gathers at the face of a growing film of NiSi, or is buried in it. The face was cut from the crystal with a = 5.16, b = 3.36, c = 5.60 Å, with Ni and Si outermost.", "method": "Plane-wave PAW DFT in VASP 6.6.1, with its usual datasets at 450 eV. rev-vdW-DF2 made the structures, from the proposals of the learned potential PET-MAD. RPBE, BEEF-vdW and r²SCAN+rVV10 are single points on those, with all lengths scaled to each one's own lattice. The face is an ideal one, in a small cell with no other defect, and energies are electronic unless they say otherwise. The slab is Ni36Si40, 10.7 Å thick with its lowest 26 atoms held, in a cell of 0.77 nm² by 24.3 Å. Its k-mesh is 2×3 shifted for structures and 4×5 shifted for energies, which are extrapolated from a Gaussian smearing of 0.2 eV, and have a dipole correction. The slab's runs have no spin, and each state was tested for a magnet from one start in rev-vdW-DF2. As the clean slab relaxed, an atom moved by 0.33 Å from the ideal cut. Against rev-vdW-DF2's, lengths are +1.0% in RPBE, +0.5% in BEEF-vdW, -0.8% in r²SCAN+rVV10. The guest is counted from GaH3 less 3/2 H2, in the gas, and the atom that it replaces from solid Si, which needn't be in equilibrium with this compound.", "search": "One Si atom was replaced in each of 4 of its planes. At each site, PET-MAD relaxed 32 starts up to 1.5 Å off the site, and DFT the lowest one or two that stayed within 2.4 Å of it and left the other atoms on theirs. Any structure in which whole planes of the film had slid was set aside, even if lower, since these values are for the unfaulted film. The guest may be lower between the atoms, on top of the face, or where a neighbour has filled the site, none of which is sought here, and nor is any barrier.", "known_errors": ["Our check against measurements, mostly quoted ones, had only lone atoms in pure metals, with no halogen and only two on a lattice site. It added the interstitials' zero-point energies. For the deepest H's energy against the enthalpy of solution in the bulk, in 14 cases (H), rev-vdW-DF2 was off by a mean 0.11 eV (24% of their mean size), and by 21% in the changes between them, which met our mark. The first figure is 42% in RPBE, 52% in BEEF-vdW and 23% in r²SCAN+rVV10. For the face's state against the deepest, beside the enthalpy of segregation, in 15 cases (C, S, Si and H), rev-vdW-DF2 was off by a mean 0.29 eV (23% of their mean size), and by 56% in the changes between them, which missed our mark. The first figure is 25% in RPBE, 25% in BEEF-vdW and 30% in r²SCAN+rVV10. Those on a lattice site were off by 0.70 eV (50%) and 0.75 eV (79%), against measurements that we had marked beforehand as weak.", "In random samples, the differences between a case's states and tops moved by a mean 0.01 eV (1% of their mean size) and at most 0.10 eV, in 174 cases, with two more k-points each way in rev-vdW-DF2. Lone atoms' formation energies then moved by a mean 0.01 eV (1% of their mean size) and at most 0.14 eV, in 171 cases. The Bader charges' grid wasn't tested.", "Our DFT code, a second code with its own datasets, differed on the energies between states and tops by a mean 0.02 eV (1% of their mean size) and at most 0.14 eV, in 122 cases, and in r²SCAN+rVV10 by a mean 0.02 eV (1% of their mean size) and at most 0.15 eV, in 122 cases. It didn't repeat the formation energies.", "On lattice sites, a larger slab moved those differences in rev-vdW-DF2 by a mean 0.11 eV (13% of their mean size) and at most 0.53 eV, in 18 cases, and the formation energies by a mean 0.09 eV (5% of their mean size) and at most 0.59 eV, in 20 cases.", "Between the atoms, a larger slab moved those differences in rev-vdW-DF2 by a mean 0.08 eV (4% of their mean size) and at most 0.37 eV, in 9 cases, and the formation energies by a mean 0.05 eV (4% of their mean size) and at most 0.20 eV, in 9 cases.", "With three times the starts, on the same potential, 1 of 119 states and 1 of 15 tops were new or over 0.05 eV lower."], "sites": [{"site_under_the_outermost_atoms_Å": 0.0, "the_guest_lies": "in the site", "formation_energy_eV": {"rev-vdW-DF2": -1.61, "RPBE": -1.29, "BEEF-vdW": -1.55, "r²SCAN+rVV10": -1.64, "range": "0.35 eV, 23% of their mean size", "signs": "agree"}, "energy_over_that_at_4.9_Å_eV": {"rev-vdW-DF2": -0.38, "RPBE": -0.39, "BEEF-vdW": -0.43, "r²SCAN+rVV10": -0.31, "range": "0.12 eV, 32% of their mean size", "signs": "agree"}, "in_rev-vdW-DF2": {"move_off_the_site_Å": 0.1, "height_over_the_clean_face's_outermost_atoms_Å": 0.07, "nearest_neighbours_Å": {"Ni": [2.38, 2.42, 2.43, 2.43], "Si": [2.6]}, "bader_charge_e": 0.33, "largest_move_of_a_film_atom_Å": 0.07, "it_and_its_neighbours_Å": "Ga 0.00 0.00 0.07; Ni 0.93 -2.10 -0.54; Ni -2.39 0.17 -0.26; Ni -0.46 1.58 -1.72; Ni 1.92 0.18 -1.41; Si -1.48 -2.04 -0.57"}}, {"site_under_the_outermost_atoms_Å": 0.3, "the_guest_lies": "in the site", "formation_energy_eV": {"rev-vdW-DF2": -1.63, "RPBE": -1.34, "BEEF-vdW": -1.6, "r²SCAN+rVV10": -1.67, "range": "0.33 eV, 21% of their mean size", "signs": "agree"}, "energy_over_that_at_4.9_Å_eV": {"rev-vdW-DF2": -0.39, "RPBE": -0.44, "BEEF-vdW": -0.48, "r²SCAN+rVV10": -0.35, "range": "0.13 eV, 31% of their mean size", "signs": "agree"}, "in_rev-vdW-DF2": {"move_off_the_site_Å": 0.16, "height_over_the_clean_face's_outermost_atoms_Å": -0.13, "nearest_neighbours_Å": {"Ni": [2.36, 2.41, 2.49, 2.61], "Si": [2.59]}, "bader_charge_e": 0.31, "largest_move_of_a_film_atom_Å": 0.09, "it_and_its_neighbours_Å": "Ga 0.00 0.00 -0.13; Ni 0.16 2.33 -0.49; Ni 2.29 0.75 -0.26; Ni -0.78 -1.76 -1.70; Si -2.45 -0.82 -0.26; Ni 0.19 0.58 -2.66"}}, {"site_under_the_outermost_atoms_Å": 2.5, "the_guest_lies": "in the site", "formation_energy_eV": {"rev-vdW-DF2": -1.15, "RPBE": -0.81, "BEEF-vdW": -1.02, "r²SCAN+rVV10": -1.22, "range": "0.41 eV, 39% of their mean size", "signs": "agree"}, "energy_over_that_at_4.9_Å_eV": {"rev-vdW-DF2": 0.09, "RPBE": 0.09, "BEEF-vdW": 0.09, "r²SCAN+rVV10": 0.1, "range": "0.01 eV, of values near zero", "signs": "agree"}, "in_rev-vdW-DF2": {"move_off_the_site_Å": 0.08, "height_over_the_clean_face's_outermost_atoms_Å": -2.41, "nearest_neighbours_Å": {"Ni": [2.34, 2.37, 2.42, 2.44, 2.48, 2.48], "Si": [2.69, 2.78]}, "bader_charge_e": 0.41, "largest_move_of_a_film_atom_Å": 0.18, "it_and_its_neighbours_Å": "Ga 0.00 0.00 -2.41; Ni -0.25 0.23 -0.09; Ni 1.76 0.10 -3.99; Ni -2.40 0.08 -2.68; Ni -0.62 1.47 -4.25; Ni 1.67 1.65 -1.61; Ni 0.78 -2.28 -2.98; Si -1.52 -2.09 -3.17; Si 0.59 -2.00 -0.57"}}, {"site_under_the_outermost_atoms_Å": 4.9, "the_guest_lies": "in the site", "formation_energy_eV": {"rev-vdW-DF2": -1.24, "RPBE": -0.9, "BEEF-vdW": -1.12, "r²SCAN+rVV10": -1.32, "range": "0.42 eV, 37% of their mean size", "signs": "agree"}, "in_rev-vdW-DF2": {"move_off_the_site_Å": 0.06, "height_over_the_clean_face's_outermost_atoms_Å": -4.89, "nearest_neighbours_Å": {"Ni": [2.37, 2.39, 2.41, 2.42, 2.44, 2.48], "Si": [2.7, 2.71]}, "bader_charge_e": 0.4, "largest_move_of_a_film_atom_Å": 0.13, "it_and_its_neighbours_Å": "Ga 0.00 0.00 -4.89; Ni 1.76 0.08 -6.48; Ni -0.09 0.24 -2.51; Ni -2.39 0.07 -5.17; Ni -0.60 1.45 -6.74; Ni 1.66 1.63 -4.16; Ni 0.80 -2.26 -5.49; Si 0.67 -1.95 -3.15; Si -1.53 -2.08 -5.72"}}], "run_times": ["rev-vdW-DF2 single points on a crystal at several volumes in VASP, 2 runs (2 to 8 atoms): 395 to 1,259 s each on 16 vCPUs (AMD EPYC).", "RPBE single points on a crystal at several volumes in VASP, 2 runs (2 to 8 atoms): 23 to 200 s each on 16 vCPUs (AMD EPYC).", "BEEF-vdW single points on a crystal at several volumes in VASP, 2 runs (2 to 8 atoms): 395 to 592 s each on 16 vCPUs (AMD EPYC).", "r²SCAN+rVV10 single points on a crystal at several volumes in VASP, 2 runs (2 to 8 atoms): 367 to 719 s each on 16 vCPUs (AMD EPYC).", "a search with the learned potential PET-MAD, 5 runs (76 atoms): 47 to 69 s each on 16 vCPUs (AMD EPYC, Intel Xeon).", "rev-vdW-DF2 relaxation of a slab in VASP, with the learned potential PET-MAD choosing the steps, 6 runs (76 atoms): 405 to 888 s each on 16 vCPUs (AMD EPYC, Intel Xeon).", "rev-vdW-DF2 single point on a slab in VASP, with Bader's charges by critic2, 5 runs (76 atoms): 656 to 1,109 s each on 16 vCPUs (AMD EPYC, Intel Xeon).", "RPBE, BEEF-vdW and r²SCAN+rVV10 single points on a slab in VASP, 5 runs (76 atoms): 6,114 to 8,468 s each on 16 vCPUs (AMD EPYC, Intel Xeon).", "rev-vdW-DF2 test for spin in VASP, 5 runs (76 atoms): 1,993 to 4,982 s each on 16 vCPUs (AMD EPYC, Intel Xeon).", "rev-vdW-DF2 relaxation of a molecule, and its single points in four functionals, in VASP, 2 runs (2 to 4 atoms): 132 to 321 s each on 16 vCPUs (AMD EPYC)."]}